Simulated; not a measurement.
{"formula": "Nb2Co4P3", "space_group": "P-62m", "property": "Bader charges", "method": {"name": "r²SCAN, with Bader's analysis of the density", "program": "our DFT code", "known_error": "In our tests on over 100 crystals, our DFT code's and VASP's mean charges of an element differed by 0.01 e in the median, and by about 0.3 e at most, in perchlorates, where our DFT code's match a calculation with all the electrons."}, "notes": ["Sites are numbered by element in the order of the structure's list, and are given only where an element's atoms differ by 0.05 e or more.", "A Bader charge is not an oxidation state: in a salt it's usually smaller, and in an alloy it also counts how the atoms share the space.", "Our own script averages the atoms' charges, and gives any maximum of the density on a bond between two like atoms of a non-metal or metalloid to those atoms.", "Electrons between the atoms, as in an electride, count as an atom's unless the density has a maximum there.", "The remaining notes are on the crystal's structure and ground state.", "r²SCAN puts the magnetic metals Cr, Fe and Co too low in energy beside many of their compounds, so one that has been made can seem unstable, most of all where that element is among its competing phases.", "r²SCAN can give a metal moments that are too large, or that the real one lacks, and can choose the wrong order."], "values": {"mean_charges_e": {"Nb": 1.42, "Co": -0.06, "P": -0.87}, "charges_of_unlike_sites_e": {"Nb1": 1.41, "Nb2": 1.38, "Nb3": 1.46, "Co1": -0.56, "Co2": -0.07, "Co3": -0.01, "Co4": -0.02, "P1": -0.74, "P2": -0.87, "P3": -0.93}, "mean_basin_volumes_Å3": {"Nb": 12.7, "Co": 10.4, "P": 13.8}}, "structure": {"cell": {"a": 11.842, "c": 3.575}, "sites": [["Nb", "2c", "1/3", "2/3", 0], ["Nb", "3f", 0.4439, 0, 0], ["Nb", "3g", 0.8242, 0, 0.5], ["Co", "1a", 0, 0, 0], ["Co", "3g", 0.275, 0, 0.5], ["Co", "6j", 0.1795, 0.3698, 0], ["Co", "6k", 0.1278, 0.6434, 0.5], ["P", "3f", 0.1751, 0, 0], ["P", "3f", 0.6494, 0, 0], ["P", "6k", 0.1727, 0.4825, 0.5]], "relaxed_in": "r²SCAN", "starting_structure": "a calculated one from the Materials Project"}, "ground_state": {"method": "r²SCAN", "program": "our DFT code", "energy_above_hull_meV_per_atom": 4, "magnetic_order": "ferromagnetic"}, "run_times": {"this_property": ["Our DFT code, r²SCAN single point with Bader charges (36 atoms, 504 k-points, spin-polarised): 7.1 min on 16 vCPUs (AMD EPYC)."]}}